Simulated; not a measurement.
{"formula": "Cs2CuCl4", "space_group": "Pnma", "property": "the elastic constants, and the bulk, shear and Young's moduli", "method": {"name": "small strains, starting from the crystal as relaxed in r²SCAN+rVV10", "program": "our DFT code", "run_in": "r²SCAN+rVV10", "as_run": ["Our DFT code strained the relaxed crystal, in r²SCAN+rVV10."], "in_general": "The cell is strained slightly along each independent direction, its atoms are relaxed, and the elastic constants are read from the stresses, in the ground state's own method and magnetic order. The moduli are Hill's means for a dense polycrystal at 0 K. They say how a perfect crystal gives at first, and nothing of when it yields or breaks. Our DFT code, VASP or ABINIT gives the forces and stresses, and our own scripts fit the constants to them. Outside our DFT code they also relax the atoms, and they correct VASP's stress for its cutoff."}, "notes": ["Our DFT code strained the relaxed crystal, in r²SCAN+rVV10."], "structure": {"cell": {"a": 9.673, "b": 7.49, "c": 12.2}, "sites": [["Cs", "4c", 0.0091, 0.25, 0.1702], ["Cs", "4c", 0.1323, 0.25, 0.6059], ["Cu", "4c", 0.2308, 0.25, 0.9189], ["Cl", "4c", 0.0031, 0.25, 0.8787], ["Cl", "4c", 0.3491, 0.25, 0.077], ["Cl", "8d", 0.2067, 0.0167, 0.357]], "relaxed_in": "r²SCAN+rVV10", "starting_structure": "a measured one from the Crystallography Open Database"}, "values": {"bulk_modulus_in_GPa": 17, "shear_modulus_in_GPa": 6, "Young's_modulus_in_GPa": 17}, "notes_on_the_results": {"notes": ["Elastic constants in GPa (atoms relaxed under strains of about 1%, x along a and y in the plane of a and b, averaged over magnetic domains): C₁₁ = 30.3, C₁₂ = 7.8, C₁₃ = 12.7, C₂₂ = 29.8, C₂₃ = 9.9, C₃₃ = 30.5, C₄₄ = 2.8, C₅₅ = 7.3, C₆₆ = 4.8.", "A polycrystal, by Hill's mean: bulk modulus 16.8 GPa, shear modulus 6.3 GPa, Young's modulus 16.7 GPa, Poisson's ratio 0.33."], "on_the_method": {"caveats": ["Its ground state is ferrimagnetic by opposed spins, unequal in size or number, on sites that are all alike in the starting structure."]}}, "run_times": {"this_calculation": ["Our DFT code, r²SCAN+rVV10 relaxation in a fixed cell for the elastic constants, 9 runs (28 atoms, 72 k-points, spin-polarised): from 2.1 min (3 steps) to 11 min (4 steps) on 16 vCPUs, summing to 59 min.", "Our DFT code, r²SCAN+rVV10 single point for the elastic constants (28 atoms, 72 k-points, spin-polarised): 52 s on 16 vCPUs (AMD EPYC).", "Together these used 16 vCPU-hours."]}}